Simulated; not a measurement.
{"formula": "LaCuO3", "space_group": "Ama2", "property": "phonon spectrum", "method": {"name": "harmonic phonons by finite displacements in r²SCAN", "program": "The DFT code for the forces and phonopy 4.13 for the interpolation, with our own scripts for the force constants and sums", "known_error": "In our tests of r²SCAN on insulators without moments, the highest optical frequency at Γ, without any longitudinal shift, was typically 1.3% from the measured one (91 crystals) and the entropy at 298 K 1.2% (62), with nine in ten within about 6 and 4%, but one soft polar mode was 30% too low."}, "notes": ["The force constants are from frozen waves at 12 distinct wavevectors, on a superlattice that is at least 10 Å across.", "The LO–TO splitting is from Born charges and ε∞ found by perturbation theory with r²SCAN.", "The optical frequencies at Γ are without the shift of the longitudinal modes.", "The sums over the modes are given whether or not the crystal survives to each temperature, and leave out anharmonicity and thermal expansion.", "An instability between the calculated wavevectors could be missed, as could a weak one to a uniform strain.", "The Debye temperature is that of a Debye spectrum with the same mean frequency, and can lie far from the usual one, which rests on the sound waves.", "The dispersion's lines are in the reciprocal axes of the conventional cell, and run from Γ up to the wave that doubles the primitive cell. A point with * is interpolated, which is least sure for the lowest branches, and can make a real mode imaginary. At ζ = 0 the longitudinal modes have their shift for that direction.", "Wavevectors q are in the reciprocal axes of the conventional cell. After ≡ comes the shortest equivalent one.", "The remaining notes are on the crystal's structure and ground state.", "In our tests on oxides and fluorides of Cu or Ag that is beyond divalent, the gap in r²SCAN was typically 45 to 65% narrower than HSE06's, which may itself be too wide."], "structure": {"cell": {"a": 5.423, "b": 12.742, "c": 4.024}, "sites": [["La", "4b", 0.25, 0.1642, 0], ["Cu", "4b", 0.25, 0.4239, 0.1439], ["O", "4a", 0, 0, 0.8568], ["O", "8c", 0.0178, 0.3345, 0.9909]], "relaxed_in": "r²SCAN", "starting_structure": "a calculated one from the Alexandria database"}, "values": {"has_imaginary_modes": false, "highest_frequency_cm-1": 678, "optical_frequencies_at_gamma_cm-1": [110, 127, 131, 153, 179, 180, 195, 197, 217, 248, 260, 281, 305, 316, 353, 395, 414, 424, 444, 471, 512, 513, 581, 593, 609, 637, 663], "highest_longitudinal_frequency_at_gamma_cm-1": 678, "frequencies_at_zone_boundary_cm-1": {"q = (0, 0, 1) ≡ (0, 1, 0)": [61, 69, 85, 92, 129, 137, 148, 173, 188, 190, 214, 224, 245, 254, 272, 294, 336, 341, 401, 431, 438, 468, 473, 509, 513, 581, 595, 611, 663, 674], "q = (0, 1/2, 1/2)": [73, 101, 115, 124, 136, 140, 153, 176, 187, 202, 213, 221, 225, 247, 268, 333, 343, 362, 401, 422, 428, 455, 494, 501, 515, 588, 589, 602, 636, 661], "q = (1/2, 0, 0)": [75, 75, 92, 92, 146, 146, 152, 152, 201, 201, 228, 228, 260, 260, 312, 312, 322, 322, 412, 412, 433, 433, 464, 464, 561, 561, 614, 614, 655, 655], "q = (1/2, 1/2, 1/2)": [87, 96, 100, 127, 144, 157, 161, 164, 178, 186, 215, 224, 266, 289, 313, 313, 318, 333, 418, 427, 448, 450, 468, 483, 557, 562, 604, 610, 625, 627], "q = (1/2, 0, 1) ≡ (1/2, 1, 0)": [87, 87, 104, 104, 148, 148, 163, 163, 203, 203, 230, 230, 264, 264, 288, 288, 329, 329, 422, 422, 434, 434, 457, 457, 570, 570, 603, 603, 649, 649]}, "dispersion_cm-1": {"(ζ, 0, 0)": {"ζ = 0": [0, 0, 0, 110, 127, 131, 153, 180, 195, 197, 202, 217, 260, 264, 281, 305, 316, 353, 395, 414, 430, 444, 471, 512, 513, 593, 609, 637, 659, 663], "ζ = 1/4*": [40, 47, 100, 105, 115, 139, 149, 169, 194, 204, 217, 218, 260, 269, 281, 315, 319, 340, 405, 415, 430, 440, 457, 494, 530, 587, 605, 643, 644, 661], "ζ = 1/2": [75, 75, 92, 92, 146, 146, 152, 152, 201, 201, 228, 228, 260, 260, 312, 312, 322, 322, 412, 412, 433, 433, 464, 464, 561, 561, 614, 614, 655, 655]}, "(0, ζ, 0)": {"ζ = 0": [0, 0, 0, 110, 127, 131, 153, 179, 185, 197, 217, 234, 248, 260, 281, 305, 330, 353, 395, 424, 444, 448, 471, 512, 519, 581, 593, 614, 663, 673], "ζ = 1/2*": [40, 40, 74, 99, 115, 138, 151, 179, 186, 202, 208, 237, 238, 259, 275, 300, 333, 346, 398, 432, 436, 460, 471, 512, 515, 581, 594, 612, 664, 673], "ζ = 1": [61, 69, 85, 92, 129, 137, 148, 173, 188, 190, 214, 224, 245, 254, 272, 294, 336, 341, 401, 431, 438, 468, 473, 509, 513, 581, 595, 611, 663, 674]}, "(0, 0, ζ)": {"ζ = 0": [0, 0, 0, 110, 130, 131, 179, 179, 180, 195, 197, 221, 248, 260, 281, 316, 353, 384, 395, 414, 424, 446, 490, 512, 513, 581, 593, 609, 637, 678], "ζ = 1/2*": [84, 100, 103, 124, 136, 139, 153, 185, 190, 201, 209, 216, 225, 251, 265, 333, 344, 364, 402, 419, 427, 458, 496, 498, 515, 588, 589, 602, 638, 660], "ζ = 1": [61, 69, 85, 92, 129, 137, 148, 173, 188, 190, 214, 224, 245, 254, 272, 294, 336, 341, 401, 431, 438, 468, 473, 509, 513, 581, 595, 611, 663, 674]}}, "density_of_states": {"bin_width_cm-1": 40, "percent_of_modes": [0, 3, 9, 10, 10, 8, 7, 5, 7, 0, 10, 7, 4, 2, 5, 7, 4]}, "mean_frequency_cm-1": 330, "mean_frequency_by_element_cm-1": {"La": 137, "Cu": 276, "O": 412}, "debye_temperature_of_the_mean_frequency_K": 632, "widest_gap_cm-1": 11, "branch_groups": [{"branches": 18, "range_cm-1": [0, 384], "kinetic_energy_percent": {"O": 41, "La": 33, "Cu": 25}}, {"branches": 12, "range_cm-1": [395, 678], "kinetic_energy_percent": {"O": 88, "Cu": 12}}], "zero_point_energy_meV_per_atom": 61.3, "vibrational_free_energy_meV_per_atom": {"50 K": 61, "100 K": 59, "200 K": 50, "298 K": 32, "600 K": -60, "1000 K": -237}, "vibrational_entropy_J_per_K_mol_atoms": {"50 K": 1.4, "100 K": 5.3, "200 K": 13.7, "298 K": 20.9, "600 K": 36.2, "1000 K": 48.4}, "isochoric_heat_capacity_J_per_K_mol_atoms": {"50 K": 3.2, "100 K": 8.6, "200 K": 16.0, "298 K": 19.7, "600 K": 23.4, "1000 K": 24.4}, "isochoric_specific_heat_at_298_K_J_per_g_K": 0.394, "mean_on_site_force_constant_N_per_m": {"La": 180, "Cu": 393, "O": 182}, "rms_displacement_along_one_axis_at_298_K_Å": {"La": 0.068, "Cu": 0.068, "O": 0.084}, "rms_displacement_along_one_axis_at_0_K_Å": {"La": 0.032, "Cu": 0.037, "O": 0.057}, "rms_displacement_by_axis_at_298_K_Å": {"La": {"a": 0.066, "b": 0.07, "c": 0.069}, "Cu": {"a": 0.06, "b": 0.065, "c": 0.079}, "O": {"a": 0.075, "b": 0.084, "c": 0.093}}}, "ground_state": {"method": "r²SCAN", "program": "dft", "energy_above_hull_meV_per_atom": 23, "magnetic_order": "none"}, "notes_on_the_results": {"notes": ["The zone's boundary is listed only where a wave doubles the cell. The softest mode there has 80% of its kinetic energy on La and 13% on O, and moves the atoms mostly along c. La moves furthest.", "The remaining notes are on the crystal's structure and ground state.", "The crystal lies 23 meV per atom above another structure of this formula, a measured one (COD 1551940) in space group R-3c."]}, "run_times": {"this_property": ["r²SCAN single point, 19 runs (10 atoms, 192 k-points): 25 to 54 s each on 4 vCPUs (Intel Xeon), summing to 12 min.", "r²SCAN single point, 132 runs: from 14 s (20 atoms, 96 k-points) to 1.9 min (60 atoms, 32 k-points) on 16 vCPUs, summing to 1.7 h.", "r²SCAN DFPT permittivity and Born charges with their ground state (10 atoms, 162 k-points, further k-points of its own for the field's response): 16 s on 16 vCPUs (AMD EPYC).", "phonopy, phonon spectrum and thermal properties from given force constants (10 atoms): 3 s on 4 vCPUs (AMD EPYC).", "phonopy, phonon density of states from given force constants (10 atoms): 3 s on 4 vCPUs (AMD EPYC).", "phonopy, phonon dispersion from given force constants (10 atoms): 2 s on 4 vCPUs (AMD EPYC).", "Together these used 28 vCPU-hours."]}}